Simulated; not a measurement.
{"formula": "Ba2ZrSe4", "space_group": "P2_1/m", "property": "band gap", "method": {"name": "HSE06, without phonons or spin–orbit coupling, but for the values that name the coupling", "program": "dft", "known_error": "In our tests on 150 semiconductors to which it gave 1 to 4 eV, HSE06 missed the measured gap by 0.3 eV on average, and was up to about 1 eV too narrow in ionic ones."}, "notes": ["Coordinates of k are in the reciprocal axes of the conventional cell."], "caution": "The crystal's structure or ground state is in some doubt; see the notes after the results.", "values": {"band_gap_eV": 2.76, "gap_type": "direct", "valence_top_at": "zone-boundary point k = (0.5, 0, 0)", "conduction_bottom_at": "zone-boundary point k = (0.5, 0, 0)", "least_direct_gap_eV": 2.76, "band_gap_with_spin_orbit_eV": 2.74}, "structure": {"cell": {"a": 7.429, "b": 7.198, "c": 9.171, "beta": 108.77}, "sites": [["Ba", "2e", 0.213, 0.25, 0.0503], ["Ba", "2e", 0.2724, 0.25, 0.5678], ["Zr", "2e", 0.7715, 0.25, 0.2004], ["Se", "2e", 0.572, 0.25, 0.376], ["Se", "2e", 0.5921, 0.25, 0.9168], ["Se", "4f", 0.0061, 0.5118, 0.2648]], "relaxed_in": "r²SCAN+rVV10", "starting_structure": "a calculated one from the Alexandria database"}, "ground_state": {"method": "r²SCAN+rVV10", "program": "dft", "energy_above_hull_meV_per_atom": 96, "band_gap_eV": 2.31, "magnetic_order": "none"}, "notes_on_the_results": {"notes": ["The gap with spin–orbit coupling is HSE06's, less the 0.02 eV that the coupling takes from the gap in r²SCAN on this structure.", "The remaining notes are on the crystal's structure and ground state.", "Another structure of this formula, one built by analogy with a form of Ba₂ZrS₄, in space group I4/mmm, lies 49 meV per atom below the crystal."]}, "run_times": {"this_property": ["HSE06 single point with band energies (14 atoms, 24 k-points, bands at 3 k-points): 34 s on 16 vCPUs (AMD EPYC).", "r²SCAN single point (14 atoms, 24 k-points): 13 s on 4 vCPUs (AMD EPYC).", "r²SCAN single point (14 atoms, 90 k-points): 11 s on 16 vCPUs (AMD EPYC).", "r²SCAN single point with band energies (14 atoms, 24 k-points, bands at 76 k-points): 18 s on 16 vCPUs (AMD EPYC).", "r²SCAN single point with band energies (14 atoms, 24 k-points, bands at 17 k-points): 23 s on 4 vCPUs (AMD EPYC).", "r²SCAN+SOC single point with band energies (14 atoms, 24 k-points, with a search for the band edges over many further k-points): 22 s on 16 vCPUs (AMD EPYC).", "Together these used 25 vCPU-minutes.", "Of these, the runs added for a study of the band edges with spin–orbit coupling (methods run: r²SCAN, r²SCAN+SOC) used 16 vCPU-minutes.", "A calculation may also rest on runs that weren't added for it."]}}